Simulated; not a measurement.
{"formula": "CaVO3", "space_group": "C2/c", "property": "refractive index and optical absorption", "method": {"name": "r²SCAN+U by independent particles, moved to HSE06's gap, without excitons, local fields, phonons or spin–orbit coupling", "program": "dft", "known_error": "We have no test on magnets, and in our tests on 54 other crystals with direct gaps over 1.2 eV, it missed the refractive index measured below the gap by 3% on average."}, "notes": ["HSE06 can hold up moments and open a false gap in a compound that is really a metal, as many with one d electron or a mixed valence are.", "The onsets share the error of HSE06's gap. In our tests on seven magnetic oxides of Ti or V, HSE06's gap was 0.9 to 2.2 eV wider than the measured one.", "The remaining notes are on the crystal's structure and ground state.", "r²SCAN+U can choose the wrong magnetic order, or give one to a crystal that really has none.", "A U can give moments to a compound with one d electron that really has none, as it does the metal SrVO₃, and VO₂, whose ions really pair.", "With a U, an order of the d orbitals can distort a crystal far more than it really does."], "caution": "Some of these results are doubtful; see the notes after them.", "structure": {"cell": {"a": 9.388, "b": 5.236, "c": 5.263, "beta": 123.71}, "sites": [["Ca", "4e", 0, 0.2429, 0.25], ["V", "4c", 0.25, 0.25, 0], ["O", "4e", 0, 0.7801, 0.25], ["O", "8f", 0.2373, 0.4538, 0.6771]], "relaxed_in": "r²SCAN+U (U = 1 eV on V)", "starting_structure": "a calculated one from the Open Quantum Materials Database"}, "values": {"refractive_index_at_long_wavelengths": 2.48, "electronic_permittivity": 6.13, "refractive_index_at_589_nm": 2.76, "refractive_index_at_589_nm_by_polarisation": {"nearly perpendicular to the bc plane": 2.5, "at 3° from c": 2.82, "along b": 2.95}, "birefringence_at_long_wavelengths": 0.249, "birefringence_at_589_nm": 0.445, "abbe_number": null, "onset_of_direct_absorption_at_1_per_μm_eV": 2.65, "onset_above_band_gap_eV": 1.09, "onset_of_direct_absorption_at_10_per_μm_eV": 2.71, "direct_absorption_at_589_nm_per_μm": 0.078, "efficiency_of_an_ideal_solar_cell_0.5_μm_thick_by_direct_absorption_percent": 8.2}, "ground_state": {"method": "r²SCAN+U", "program": "dft", "energy_above_hull_meV_per_atom": 12, "magnetic_order": "antiferromagnetic"}, "notes_on_the_results": {"notes": ["Every transition is moved up by 1.38 eV, which makes the least direct gap 1.56 eV, as in HSE06. That is also its band gap.", "The transition across r²SCAN+U's least direct gap is forbidden or nearly so: its Kane energy 2|p|²/m is under 0.01 eV. The first transition at that point whose mean Kane energy is 1 eV or more lies 1.72 eV higher.", "Direct absorption that is under 1 per μm, but can still matter in a thick piece, begins at the least direct gap of 1.56 eV.", "Some polarisation reaches 1 per μm at 2.64 eV, and at 2.76 eV all of them do, a spread of 0.12 eV. The first polarisation lies at 13° from c and the last nearly perpendicular to the bc plane, 81° apart.", "Up to 9 eV, the mean ε₂, smoothed, has peaks of 9.5 at 2.8 eV, 4.8 at 3.6 eV and 6.4 at 5.0 eV.", "Light of 589 nm lies above the direct gap, so the index there is the real part of a complex one, which we haven't tested and which can change fast with the wavelength. The mean index rises by 0.5570 from 656 to 486 nm, for an Abbe number of 3.2, which doesn't count, since the crystal absorbs at or near those wavelengths.", "Sunlight (AM1.5G) offers 26.7 mA/cm² above the band gap of 1.56 eV, of which a film 500 nm thick on a mirror, with no reflection at its front, absorbs 7.2. With only the radiative loss of a perfect absorber with that gap, a film's efficiency would be 8.2%. That is as uncertain as the absorption near the edge.", "The shift exceeds the gap that it corrects, so the strength of the absorption near the edge is uncertain. Where that absorption is strong, the index is uncertain too, even at long wavelengths. In a magnet one shift for all transitions is crude, and those within an ion's own shell, which colour many such crystals, are missing.", "The remaining notes are on the crystal's structure and ground state.", "The crystal's relaxation began in space group R-3c with 10 atoms in the primitive cell, and didn't keep that symmetry.", "The crystal lies 12 meV per atom above another structure of this formula, one from the Materials Project in space group P2_1/c."]}, "run_times": {"this_property": ["HSE06 single point with band energies (20 atoms, 32 k-points, bands at 2 k-points, spin-polarised): 48 s on 16 vCPUs (AMD EPYC).", "r²SCAN+U single point with independent-particle optics, 2 runs (20 atoms, 400 k-points, spin-polarised): 53 s (1 k-point for the optics, 63 empty bands) and 68 min (92 empty bands) on 16 vCPUs (AMD EPYC).", "Together these used 19 vCPU-hours."]}}